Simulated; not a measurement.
{"formula": "CsGdCdO3", "space_group": "Cmcm", "property": "effective masses", "method": {"name": "r²SCAN without spin–orbit coupling or phonons, as the bare bands' conductivity masses, averaged over each edge's carriers at 300 K", "program": "The DFT code and BoltzTraP2 26.3.1", "known_error": "We have no test on magnets or on bands as narrow as its holes', whose masses depend strongly on the functional, and whose real carriers often hop as small polarons."}, "notes": ["A carrier's mass is the harmonic mean over directions.", "The distance to the next band is the least at one k-point, among the states within 0.1 eV of the edge.", "Spin–orbit coupling on its heavy atoms can change the masses markedly.", "The moments are held in their order, which a real crystal may have lost at 300 K. Another order, even of nearly the same energy, can halve or double a heavy mass.", "Values are capped at 50 mₑ. A heavier mass is only rough, and the interpolation's noise can make it far too light.", "The remaining notes are on the crystal's structure and ground state.", "The gap in r²SCAN is typically 20 to 30% too narrow, by our tests.", "r²SCAN can choose the wrong magnetic order, or give one to a crystal that really has none."], "structure": {"cell": {"a": 3.69, "b": 14.378, "c": 9.363}, "sites": [["Cs", "4c", 0, 0.3049, 0.25], ["Gd", "4a", 0, 0, 0], ["Cd", "4c", 0, 0.5792, 0.25], ["O", "4c", 0, 0.9801, 0.25], ["O", "8f", 0, 0.3995, 0.5295]], "relaxed_in": "r²SCAN", "starting_structure": "a calculated one from the Open Quantum Materials Database"}, "values": {"electron_mass_mₑ": 0.5, "electron_masses_by_direction_mₑ": {"along c": 0.46, "along b": 0.51, "along a": 0.54}, "electron_density_of_states_mass_mₑ": 0.49, "effective_density_of_conduction_states_at_300_K_per_cm3": 8.6e+18, "distance_to_the_next_conduction_band_of_its_spin_eV": 1.06, "hole_mass_mₑ": 4.4, "hole_masses_by_direction_mₑ": {"along c": 2.9, "along a": 3.0, "along b": "over 50"}, "hole_density_of_states_mass_mₑ": 9.7, "effective_density_of_valence_states_at_300_K_per_cm3": 7.6e+20, "distance_to_the_next_valence_band_of_its_spin_eV": 0.0}, "ground_state": {"method": "r²SCAN", "program": "dft", "energy_above_hull_meV_per_atom": 90, "magnetic_order": "antiferromagnetic"}, "notes_on_the_results": {"notes": ["Holes: 2.94 mₑ along c, 3.04 along a and 190 along b, with a harmonic mean of 4.45. Their density-of-states mass, with all bands and valleys, is 9.69 mₑ. Two bands of one spin meet at the edge, to within 5 meV.", "The magnetic cell is twice as large as the crystal's primitive cell. That folds the bands, so the next band can be the same one, brought from another wavevector."]}, "run_times": {"this_property": ["r²SCAN single point with band energies, 6 runs (24 atoms, 96 k-points, spin-polarised): from 51 s (bands at 42 k-points) to 4.8 min (bands at 320 k-points) on 16 vCPUs, summing to 12 min.", "BoltzTraP2, band interpolation and Boltzmann transport (24 atoms, 20 bands, 537 irreducible k-points): 8 s on 4 vCPUs (AMD EPYC).", "Together these used 3.3 vCPU-hours."]}}